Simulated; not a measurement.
{"formula": "C20H14F4O4", "space_group": "P-1", "property": "Bader charges", "method": {"name": "r²SCAN+rVV10, with Bader's analysis of the density", "program": "our DFT code", "known_error": "In our tests on over 100 crystals, our DFT code's and VASP's mean charges of an element differed by 0.01 e in the median, and by about 0.3 e at most, in perchlorates, where our DFT code's match a calculation with all the electrons."}, "notes": ["Sites are numbered by element in the order of the structure's list, and are given only where an element's atoms differ by 0.05 e or more.", "A Bader charge is not an oxidation state: in a salt it's usually smaller, and in an alloy it also counts how the atoms share the space.", "Our own script averages the atoms' charges, and gives any maximum of the density on a bond between two like atoms of a non-metal or metalloid to those atoms.", "The remaining notes are on the crystal's structure and ground state.", "In a crystal of molecules, the gap in r²SCAN+rVV10 was typically 35 to 45% narrower than by G₀W₀ in our tests."], "structure": {"cell": {"a": 3.893, "b": 10.479, "c": 10.239, "alpha": 79.1, "beta": 84.4, "gamma": 93.12}, "sites": [["C", "2i", 0.0023, 0.3324, 0.0957], ["C", "2i", 0.0161, 0.8824, 0.2803], ["C", "2i", 0.0475, 0.7552, 0.261], ["C", "2i", 0.0768, 0.4395, 0.9989], ["C", "2i", 0.1028, 0.3457, 0.6402], ["C", "2i", 0.1624, 0.0944, 0.6028], ["C", "2i", 0.1627, 0.2111, 0.0831], ["C", "2i", 0.1902, 0.9903, 0.1736], ["C", "2i", 0.3043, 0.2005, 0.5074], ["C", "2i", 0.2812, 0.3282, 0.5221], ["H", "2i", 0.1885, 0.7356, 0.1714], ["H", "2i", 0.1939, -0.0035, 0.587], ["H", "2i", 0.1809, 0.6689, 0.817], ["H", "2i", 0.1736, 0.9675, 0.0747], ["H", "2i", 0.2607, 0.4336, 0.9136], ["H", "2i", 0.3974, 0.4086, 0.4458], ["H", "2i", 0.465, 1.0044, 0.1851], ["O", "2i", 0.0348, 0.1108, 0.1814], ["O", "2i", 0.3839, 0.1995, 0.9945], ["F", "2i", 0.0768, 0.4691, 0.6603], ["F", "2i", 0.476, 0.1794, 0.3931]], "relaxed_in": "r²SCAN+rVV10", "starting_structure": "a measured one from the Crystallography Open Database"}, "values": {"mean_charges_e": {"C": 0.31, "H": 0.1, "O": -1.18, "F": -0.69}, "charges_of_unlike_sites_e": {"C1": -0.02, "C2": 0.0, "C3": 0.03, "C4": -0.01, "C5": 0.45, "C6": 0.01, "C7": 1.61, "C8": 0.45, "C9": 0.47, "C10": 0.05, "O1": -1.13, "O2": -1.23}, "mean_basin_volumes_Å3": {"C": 9.6, "H": 5.8, "O": 14.9, "F": 16.1}}, "ground_state": {"method": "r²SCAN+rVV10", "program": "our DFT code", "energy_above_hull_meV_per_atom": 294, "magnetic_order": "none"}, "notes_on_the_results": {"notes": ["The basins leave out 2% of the cell, where the density is under 0.001 electrons per bohr³.", "The remaining notes are on the crystal's structure and ground state.", "Its volume ends 8% smaller than in the measured structure from which it began. The calculation leaves out thermal and zero-point expansion."]}, "run_times": {"this_property": ["Our DFT code, r²SCAN+rVV10 single point with Bader charges (42 atoms, 108 k-points): 24 s on 16 vCPUs (AMD EPYC)."]}}